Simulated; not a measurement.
{"formula": "CdTiO3", "space_group": "Pna2_1", "property": "effective masses", "method": {"name": "r²SCAN without spin–orbit coupling or phonons, as the bare bands' conductivity masses, averaged over each edge's carriers at 300 K", "program": "The DFT code and BoltzTraP2 26.3.1", "known_error": "In our tests against HSE06 with spin–orbit coupling, r²SCAN's mean masses were 8% off for the electrons of 12 semiconductors and 13% off for the holes of nine, which were mostly too light."}, "notes": ["A carrier's mass is the harmonic mean over directions.", "The distance to the next band is the least at one k-point, among the states within 0.1 eV of the edge.", "Coordinates of k are in the reciprocal axes of the conventional cell.", "The remaining notes are on the crystal's structure and ground state.", "A real form can lie above another if it is made at high pressure or temperature. DFT can also misrank two forms, as r²SCAN puts rutile above anatase, and hcp Co above bcc.", "The gap in r²SCAN is typically 20 to 30% too narrow, by our tests."], "caution": "The crystal's structure or ground state is in some doubt; see the notes after the results.", "structure": {"cell": {"a": 5.428, "b": 5.302, "c": 7.67}, "sites": [["Cd", "4a", 0.0396, 0.0103, 0], ["Ti", "4a", 0.0072, 0.499, 0.2517], ["O", "4a", 0.0295, 0.4071, 0.4883], ["O", "4a", 0.1926, 0.8021, 0.2872], ["O", "4a", 0.2157, 0.7951, 0.6902]], "relaxed_in": "r²SCAN", "starting_structure": "a calculated one from the Materials Project"}, "values": {"electron_mass_mₑ": 1.6, "electron_masses_by_direction_mₑ": {"along c": 1.3, "along a": 1.8, "along b": 1.8}, "electron_density_of_states_mass_mₑ": 6.2, "effective_density_of_conduction_states_at_300_K_per_cm3": 3.8e+20, "conduction_bottom_at": "zone-boundary point k = (0.5, 0.5, 0)", "distance_to_the_next_conduction_band_eV": 0.0, "hole_mass_mₑ": 2.7, "hole_masses_by_direction_mₑ": {"along b": 1.8, "along a": 3.0, "along c": 4.3}, "hole_density_of_states_mass_mₑ": 2.6, "effective_density_of_valence_states_at_300_K_per_cm3": 1.1e+20, "valence_top_at": "Γ", "distance_to_the_next_valence_band_eV": 0.03}, "ground_state": {"method": "r²SCAN", "program": "dft", "energy_above_hull_meV_per_atom": 26, "magnetic_order": "none"}, "notes_on_the_results": {"notes": ["The conduction band comes within 0.02 eV of its bottom at Γ too.", "Two bands meet at the conduction bottom, to within 5 meV.", "The remaining notes are on the crystal's structure and ground state.", "The crystal lies 26 meV per atom above another structure of this formula, one from the Materials Project in space group R-3."]}, "run_times": {"this_property": ["r²SCAN single point with band energies, 6 runs (20 atoms, 36 k-points): from 11 s (bands at 54 k-points) to 45 s (bands at 320 k-points) on 16 vCPUs (AMD EPYC), summing to 3.0 min.", "r²SCAN single point with band energies (20 atoms, 36 k-points, bands at 1 k-point): 11 s on 4 vCPUs (AMD EPYC).", "BoltzTraP2, band interpolation and Boltzmann transport (20 atoms, 10 bands, 642 irreducible k-points): 32 s on 4 vCPUs (AMD EPYC).", "Together these used 51 vCPU-minutes."]}}